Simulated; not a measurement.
{"formula": "Tl2HgSnSe4", "space_group": "I-42m", "property": "Seebeck coefficient against doping and temperature", "of": {"carriers": "holes"}, "method": {"name": "Boltzmann equation at a constant relaxation time, on r²SCAN's bands with spin–orbit coupling and without rVV10", "program": "The DFT code and BoltzTraP2 26.3.1", "known_error": "In our tests on 18 doped crystals with gaps under 1 eV in r²SCAN, it missed 76 measured coefficients by 24 μV/K in the median, and nine in ten by under 100."}, "notes": ["BoltzTraP2 interpolated the bands from 189 k-points that symmetry leaves distinct, and misses further points near the edges by about 1 meV.", "Each mass is that of one parabolic band with as many holes and the same conductivity or Seebeck coefficient. Those are of the holes alone, and count the undoped crystal's own among them.", "The values without an axis are for grains of all orientations side by side.", "While one sign of carrier conducts, the coefficient depends on how the relaxation time changes with energy, and not on its length. The second set of values has scattering in proportion to the density of states, which in doped crystals missed measurements by more, nearly always falling short, and sometimes had the wrong sign.", "The highest power factor is sought among the dopings of 10¹⁷ to 10²¹ per cm³ that give the coefficient the carriers' own sign, and leave the Fermi level within 0.5 eV of the gap.", "Doping only moves the Fermi level in the static crystal's bands, which is crude at 10²¹ per cm³. Phonon drag and polarons are left out, and whether the crystal can be so doped or so heated isn't calculated.", "The remaining notes are on the crystal's structure and ground state.", "Without spin–orbit coupling, a narrow gap in r²SCAN+rVV10 of a compound of Sb, Te, Hg or Tl can be too wide as well as too narrow."], "caution": "Some of these results are doubtful; see the notes after them.", "values": {"net_doping_per_cm3": [1e+18, 1e+19, 1e+20, 1e+21], "seebeck_coefficient_microvolt_per_K": {"300 K": [422, 230, 76, 17], "600 K": [508, 314, 136, 35], "900 K": [171, 356, 180, 56]}, "seebeck_coefficient_with_scattering_by_density_of_states_microvolt_per_K": {"300 K": [372, 184, 46, -12], "600 K": [458, 264, 90, -19], "900 K": [325, 307, 125, -16]}, "seebeck_coefficient_by_axis_microvolt_per_K": {"a": {"300 K": [420, 228, 74, 11], "600 K": [505, 311, 132, 23], "900 K": [242, 353, 173, 37]}, "c": {"300 K": [434, 242, 89, 32], "600 K": [526, 336, 158, 67], "900 K": [-74, 375, 214, 100]}}, "conductivity_over_relaxation_time_1e18_per_ohm_m_s": {"300 K": [0.054, 0.54, 4.9, 27], "600 K": [0.05, 0.5, 4.6, 26], "900 K": [0.09, 0.45, 4.2, 24]}, "conductivity_over_relaxation_time_by_axis_1e18_per_ohm_m_s": {"a": {"300 K": [0.071, 0.7, 6.3, 30], "600 K": [0.065, 0.64, 5.8, 29], "900 K": [0.11, 0.57, 5.2, 26]}, "c": {"300 K": [0.02, 0.2, 2.2, 22], "600 K": [0.021, 0.21, 2.2, 22], "900 K": [0.061, 0.22, 2.2, 21]}}, "undoped_seebeck_coefficient_microvolt_per_K": {"600 K": -139, "900 K": -138}, "undoped_seebeck_coefficient_with_scattering_by_density_of_states_microvolt_per_K": {"600 K": 224, "900 K": 144}, "undoped_seebeck_coefficient_by_axis_microvolt_per_K": {"a": {"600 K": -13, "900 K": -41}, "c": {"600 K": -494, "900 K": -377}}, "undoped_conductivity_over_relaxation_time_1e18_per_ohm_m_s": {"600 K": 0.004, "900 K": 0.083}, "undoped_conductivity_over_relaxation_time_by_axis_1e18_per_ohm_m_s": {"a": {"600 K": 0.0044, "900 K": 0.088}, "c": {"600 K": 0.0031, "900 K": 0.071}}, "undoped_carriers_of_each_sign_per_cm3": {"600 K": 3.5e+16, "900 K": 7.8e+17}, "fermi_level_below_the_valence_band_top_eV": {"300 K": [-0.06, 0.0, 0.12, 0.48], "600 K": [-0.18, -0.06, 0.1, 0.46], "900 K": [-0.3, -0.14, 0.07, 0.44]}, "conductivity_mass_in_electron_masses": {"300 K": [0.52, 0.52, 0.57, 1.0], "600 K": [0.56, 0.57, 0.61, 1.1], "900 K": [0.62, 0.63, 0.67, 1.1]}, "seebeck_mass_in_electron_masses": {"300 K": [0.57, 0.57, 0.57, 0.55], "600 K": [0.57, 0.57, 0.57, 0.59], "900 K": [0.58, 0.58, 0.58, 0.63]}, "highest_power_factor_over_relaxation_time_1e10_W_per_m_K2_s": {"300 K": 3.4, "600 K": 8.5, "900 K": 14}, "doping_at_that_power_factor_per_cm3": {"300 K": 3e+19, "600 K": 8e+19, "900 K": 1e+20}, "seebeck_coefficient_at_that_power_factor_microvolt_per_K": {"300 K": 138, "600 K": 149, "900 K": 153}, "gap_of_these_bands_eV": 0.75}, "structure": {"cell": {"a": 8.029, "c": 6.931}, "sites": [["Tl", "4c", 0, 0.5, 0], ["Hg", "2a", 0, 0, 0], ["Sn", "2b", 0, 0, 0.5], ["Se", "8i", 0.1749, 0.1749, 0.2681]], "relaxed_in": "r²SCAN+rVV10", "starting_structure": "a calculated one from the Materials Project"}, "ground_state": {"method": "r²SCAN+rVV10", "program": "dft", "energy_above_hull_meV_per_atom": 0, "magnetic_order": "none"}, "notes_on_the_results": {"notes": ["The undoped crystal's own electrons and holes change the coefficient by 10 μV/K or more up to 10¹⁹ per cm³ at 900 K, and the second set's often at heavier doping and lower temperature too. Those values hang on the gap, and on giving electrons and holes the same relaxation time. r²SCAN usually makes a gap too narrow. HSE06 gives these bands a gap of 0.91 eV.", "The bands have a gap of 0.75 eV, against a gap of 0.83 eV without spin–orbit coupling.", "Within 0.3 eV of their top, the valence bands have maxima at the zone-boundary point k = (1, 0, 0) (one valley). Here k is in the reciprocal axes of the conventional cell. Valleys with a barrier of under 15 meV between them count as one.", "The undoped values hang on the gap, and the coefficient above all on the assumption that electrons and holes have the same relaxation time. At 600 and 900 K the two sets disagree even in its sign, so the bands alone don't settle it. At 600 K they hold only for a perfect crystal, since a real one's defects can outnumber so few carriers. At 300 K the gap is too wide for the sums to give them."]}, "run_times": {"this_property": ["r²SCAN single point, 2 runs (8 atoms): 9 s (45 k-points) and 14 s (192 k-points) on 4 vCPUs (AMD EPYC).", "r²SCAN single point with band energies, 2 runs (8 atoms, 5×5×5 k-mesh): 12 s (bands at 9 k-points) and 20 s (bands at 60 k-points) on 4 vCPUs (AMD EPYC).", "r²SCAN+SOC single point with band energies, 3 runs (8 atoms, 5×5×5 k-mesh): from 18 s (bands at 27 k-points) to 39 s (bands at 97 k-points) on 16 vCPUs (AMD EPYC), summing to 91 s.", "BoltzTraP2, band interpolation and Boltzmann transport (8 atoms, 14 bands, 189 irreducible k-points): 5 s on 4 vCPUs (AMD EPYC).", "BoltzTraP2, band interpolation and search for valleys (8 atoms, 14 bands, 189 irreducible k-points): 3 s on 4 vCPUs (AMD EPYC).", "Together these used 28 vCPU-minutes."]}}